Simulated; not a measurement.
{"formula": "Mn(HSO4)2", "space_group": "P2_1/c", "property": "electric field gradients and quadrupole couplings", "method": {"name": "r²SCAN+U (U = 1.7 eV on Mn)", "program": "dft", "known_error": "In our tests on 74 crystals, none a known magnet or with a U, 83 quadrupole couplings lay typically 10% from the measured ones, but small ones can be far off, and in four salts with nearly degenerate d orbitals Fe's Mössbauer splittings were mostly 1.6 to 3 times too large."}, "notes": ["The gradients are for atoms at rest. Vzz is the tensor's principal value of largest size. A coupling is the size of eQVzz/h, for the isotope's tabulated quadrupole moment Q (Stone, IAEA, INDC(NDS)-0833, 2021). A site's number counts its element's sites in the structure's order.", "The gradients are those of the magnetic state, whose order, uneven filling of the orbitals or slight distortion can give a site a gradient or an asymmetry that the structure's symmetry forbids. Where it makes a site's atoms differ, the largest is given. An NQR line leaves out the hyperfine field of that order, which would split it.", "Our tests had no ²H. Where water or a CH₃, NH₃ or NH₄ group turns, a measured coupling is an average, and can be far smaller.", "The remaining notes are on the crystal's structure and ground state.", "In our tests on oxides of divalent Mn or Ni, the gap in r²SCAN with a U was mostly too narrow, by up to 1.8 eV.", "r²SCAN+U can choose the wrong magnetic order, or give one to a crystal that really has none."], "caution": "Some of these results are doubtful; see the notes after them.", "structure": {"cell": {"a": 5.043, "b": 8.433, "c": 8.273, "beta": 116.54}, "sites": [["Mn", "2a", 0, 0, 0], ["H", "4e", 0.4341, 0.0166, 0.6514], ["S", "4e", 0.3367, 0.6788, 0.2751], ["O", "4e", 0.0841, 0.6254, 0.3008], ["O", "4e", 0.3055, 0.6549, 0.7171], ["O", "4e", 0.3342, 0.5871, 0.1104], ["O", "4e", 0.38, 0.1507, 0.0682]], "relaxed_in": "r²SCAN+U (U = 1.7 eV on Mn)", "starting_structure": "a calculated one from the Materials Project"}, "values": {"sites": {"Mn": {"Vzz_1e21_V_per_m2": 1.71, "asymmetry": 0.3, "Vzz_axis": "at 76° to its shortest bond (to O)", "isotope": "55Mn", "quadrupole_coupling_size_MHz": 13.6, "highest_NQR_line_MHz": 4.01}, "H": {"Vzz_1e21_V_per_m2": 3.13, "asymmetry": 0.16, "isotope": "2H", "quadrupole_coupling_size_MHz": 0.216, "highest_NQR_line_MHz": 0.171}, "S": {"Vzz_1e21_V_per_m2": 4.01, "asymmetry": 0.22, "isotope": "33S", "quadrupole_coupling_size_MHz": 6.74, "highest_NQR_line_MHz": 3.39}, "O1": {"Vzz_1e21_V_per_m2": 13.7, "asymmetry": 0.04, "isotope": "17O", "quadrupole_coupling_size_MHz": 8.46, "highest_NQR_line_MHz": 2.54}, "O2": {"Vzz_1e21_V_per_m2": 14.1, "asymmetry": 0.27, "isotope": "17O", "quadrupole_coupling_size_MHz": 8.7, "highest_NQR_line_MHz": 2.57}, "O3": {"Vzz_1e21_V_per_m2": 15.3, "asymmetry": 0.95, "isotope": "17O", "quadrupole_coupling_size_MHz": 9.49, "highest_NQR_line_MHz": 2.53}, "O4": {"Vzz_1e21_V_per_m2": 13.8, "asymmetry": 0.21, "isotope": "17O", "quadrupole_coupling_size_MHz": 8.54, "highest_NQR_line_MHz": 2.54}}}, "ground_state": {"method": "r²SCAN+U", "program": "dft", "energy_above_hull_meV_per_atom": 0, "magnetic_order": "antiferromagnetic"}, "notes_on_the_results": {"notes": ["By Löwdin's projections, Mn's d orbitals hold 5.17 electrons, and dxy + dx²−y² − (dxz + dyz)/2 − dz² is +0.01, with z along the axis of Vzz. These counts move charge from anions to cations, so they compare only between sites with like neighbours, and to about 0.03 electron. A positive imbalance makes Vzz more positive, but uneven p orbitals, which aren't counted, often outweigh it.", "Where the asymmetry is near 1, Vzz's sign and axis say little."]}, "run_times": {"this_property": ["r²SCAN+U single point with electric field gradients (26 atoms, 144 k-points, spin-polarised): 47 s on 16 vCPUs (AMD EPYC).", "r²SCAN+U single point (26 atoms, 144 k-points, spin-polarised): 50 s on 16 vCPUs (AMD EPYC).", "Together these used 26 vCPU-minutes."]}}